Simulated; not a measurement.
{"material": "amorphous Zr₇₂Si₂₁Al₇ oxide", "nominal_atomic_percent": {"Al": 2.36, "O": 66.27, "Si": 7.08, "Zr": 24.28}, "how_its_cells_were_made": "The learned potential PET-MAD-S 1.6 cooled 6 melts of about 99 atoms (starting temperature 3700 to 3900 K) at 81 to 86 K/ps, with its pressure corrected to DFT's, to 45% of their starting temperature, and then to 300 K in a few ps. VASP, in r²SCAN+rVV10 without spin, then relaxed each glass's atoms and volume at 0 K. Springs kept the hot anions from pairing. So fast a quench leaves more disorder than a real glass has, and the composition may really crystallise or unmix.", "cell": "Number 6 of 6. One cell's values scatter about the glass's.", "atoms_in_the_cell": {"Al": 2, "O": 65, "Si": 7, "Zr": 24}, "structure": {"method": "A learned potential's quench, last relaxed in r²SCAN+rVV10 by our DFT code.", "cubic_cell_side_angstrom": 10.638, "positions_angstrom": {"Al": [[10.12, 6.08, 6.01], [1.54, 10.19, 0.17]], "O": [[6.53, 5.65, 7.26], [3.1, 9.33, 6.97], [0.67, 7.43, 5.76], [7.46, 4.03, 0.44], [9.0, 2.56, 1.91], [5.89, 6.55, 2.22], [5.05, 8.52, 5.22], [10.08, 10.6, 4.41], [5.12, 1.69, 5.98], [6.3, 4.06, 4.94], [1.53, 1.87, 3.77], [2.82, 0.88, 10.59], [7.85, 8.55, 8.18], [4.03, 3.37, 4.13], [7.4, 1.38, 4.47], [0.99, 8.43, 0.4], [2.62, 6.71, 7.54], [7.89, 8.35, 0.04], [8.58, 7.63, 3.27], [10.59, 1.79, 7.07], [8.39, 5.08, 2.65], [9.16, 2.97, 9.27], [8.54, 0.22, 10.41], [7.13, 3.18, 7.22], [6.4, 6.63, 4.7], [4.42, 8.8, 0.09], [5.63, 5.13, 9.76], [0.44, 8.54, 3.1], [5.06, 1.75, 1.57], [4.16, 1.01, 8.51], [2.54, 9.98, 1.8], [10.54, 9.8, 6.89], [0.86, 2.98, 10.39], [8.36, 6.05, 9.38], [6.14, 10.38, 9.75], [6.41, 3.59, 2.53], [10.08, 8.06, 9.04], [2.59, 1.01, 5.99], [10.06, 4.9, 7.25], [2.25, 9.41, 9.17], [2.24, 6.76, 1.9], [10.24, 5.71, 4.23], [10.31, 6.54, 1.64], [9.57, 3.05, 4.72], [0.32, 0.33, 9.39], [4.55, 8.58, 2.6], [2.49, 9.43, 4.55], [0.93, 5.43, 9.64], [3.23, 6.44, 10.04], [2.15, 2.35, 8.19], [7.61, 9.16, 5.05], [6.15, 2.58, 9.48], [1.63, 4.06, 5.74], [5.66, 10.04, 7.17], [4.71, 0.3, 3.64], [4.05, 4.87, 1.57], [3.6, 6.2, 4.58], [8.77, 7.19, 6.1], [8.1, 0.68, 7.35], [3.54, 3.37, 10.11], [5.18, 7.68, 8.06], [4.55, 4.17, 7.03], [0.37, 0.4, 1.38], [1.07, 4.2, 2.16], [6.67, 9.88, 1.71]], "Si": [[0.87, 7.64, 1.81], [7.94, 3.76, 1.94], [7.28, 9.88, 0.2], [9.38, 6.26, 2.94], [6.15, 4.26, 6.5], [3.15, 1.94, 9.44], [8.53, 7.61, 9.37]], "Zr": [[6.38, 8.25, 3.44], [4.43, 5.88, 8.39], [2.03, 4.6, 0.57], [4.17, 7.11, 1.24], [0.23, 3.43, 8.28], [5.12, 5.27, 3.71], [6.21, 1.32, 7.89], [0.65, 3.64, 4.02], [9.99, 1.75, 0.35], [1.3, 10.6, 3.3], [1.42, 7.29, 9.13], [1.52, 0.21, 7.52], [9.3, 10.14, 8.43], [7.56, 4.28, 9.04], [3.22, 2.92, 5.89], [4.48, 10.42, 1.55], [9.64, 8.62, 4.81], [9.09, 1.36, 5.52], [6.73, 7.85, 6.45], [4.39, 9.43, 8.78], [5.72, 2.06, 3.82], [2.68, 7.67, 5.58], [4.28, 10.38, 5.58], [5.37, 3.52, 0.58]]}}, "density": {"method": "The volume that VASP's r²SCAN+rVV10 gave after the learned potential's quench.", "known_error": "It was 4% from the measured density (root mean square) in 45 oxide glasses and dense films.", "g_per_cm3": 4.8}, "thermal_conductivity": {"method": "Calculated by the harmonic theory of Allen and Feldman, in r²SCAN+rVV10 without spin, by our plane-wave PAW DFT code. That relaxed the cell's atoms again at its volume, to 0.003 eV/Å, and found its force constants by perturbation theory, at 500 eV and Γ. They were interpolated to 4×4×4 wavevectors, with the long-ranged forces of the Born charges. A mode's diffusivity sums its couplings to the others by the heat flux, and we gave that sum's delta function a Gaussian's standard deviation of 1.2 meV, which is four spacings of the lower half of the modes. The modes have Bose–Einstein statistics, and the structure is frozen at every temperature. Anharmonicity, the long free paths of sound waves, any electrons' heat and a film's interfaces are left out.", "known_error": "It usually reads low, and it failed its check on films. For about 55 bulk oxide glasses at room temperature, it gave a median 0.8 of the measured value, and 0.65 to 1.1 for eight in ten. About a quarter of those were measured as diffusivities, which we multiplied by our own heat capacities. For 19 oxide and nitride films the median was 0.8 too, but that range was 0.5 to 1.6, and it predicted the changes between one laboratory's films no better than assuming none. In–Zn and In–Ga–Zn oxides read 0.45 to 0.75, and no oxide of Hf or Zr could be checked. Other temperatures are nearly unchecked, and the cold values can be much lower still, as Si₃N₄'s was at 100 K.", "at_300_k_w_per_m_k": 0.973, "along_x_y_and_z_at_300_k_w_per_m_k": [0.973, 0.998, 0.947], "by_temperature_w_per_m_k": {"100 K": 0.474, "150 K": 0.67, "200 K": 0.808, "250 K": 0.905, "300 K": 0.973, "400 K": 1.06, "500 K": 1.1, "600 K": 1.13}}, "dielectric_response": {"method": "Perturbation theory in r²SCAN+rVV10 by our DFT code, on a shifted 2×2×2 mesh, with the ions' part from the harmonic modes at Γ. One soft mode can dominate that part in a cell.", "known_error": "These weren't themselves checked against measurements. In 356 oxide cells both constants were a median 2% above those of a method in VASP, whose static constant erred by about 25% against measured oxides. That one was 1.6 to 1.8 times too high for five of nine films with much La or Zr, and only 0.4 to 0.6 of the four highest measured constants, those of Nb₂O₅, SrTa₂O₆, LaLuO₃ and a bismuth borate.", "electronic_dielectric_constant": 4.13, "static_dielectric_constant": 17.8, "mean_born_charges_e": {"Al": 3.13, "O": -2.35, "Si": 3.53, "Zr": 5.06}}, "run_times": ["r²SCAN+rVV10 relaxation, perturbation theory with a field and Allen–Feldman sums in our DFT code (98 atoms): 535 s on 16 vCPUs (AMD EPYC)."]}